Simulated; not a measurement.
{"formula": "Nb6GaSn", "space_group": "Amm2", "property": "optical response and colour of a metal", "method": {"name": "r²SCAN", "program": "dft", "known_error": "In our tests on 21 metals, its reflectance near 633 nm missed the measured one by 4 percentage points in the median, but by 19 to 28 in copper, TiN and AuAl₂, and in an earlier test by 38 in VN."}, "notes": ["The spectrum is that of independent particles, without local fields or spin–orbit coupling. The free electrons' damping isn't calculated, but taken as 0.1 eV. The transitions between bands are smeared by 0.1 eV, and their lifetimes, which would smooth peaks and dips, are left out.", "A reflectance is a flat surface's at normal incidence, and the colour is that of its mirror reflection in daylight. They and ε are means over polarisations. The film is free-standing and has that mean ε, and the sunlight is AM1.5G. The sphere is far smaller than the wavelength, and a value for a range is a mean over photon energy. The dip is the lowest clear local minimum from 390 to 750 nm, and its place is only rough.", "The lowest plasmon is taken as the first energy at which ε₁ rises through zero with an ε₂ under 2, or under 5 if that zero is sharp. The strongest peak of energy loss can lie far higher. Over 8 eV ε₁ often grazes zero, so the plasmon can be many eV wide, and another zero could have counted. Its energy hasn't been tested against measurement."], "values": {"unscreened_plasma_energy_of_free_electrons_eV": 2.95, "least_unscreened_plasma_energy_over_polarisations_eV": 2.33, "polarisation_of_plasmon_and_onset": "along a", "lowest_plasmon_eV": 19.89, "interband_onset_eV": null, "reflectance_percent": {"450 nm": 51, "550 nm": 55, "633 nm": 58, "650 nm": 59}, "permittivity_at_633_nm": {"ε1": -0.04, "ε2": 26}, "dip_in_reflectance": {"wavelength_nm": 430, "reflectance_percent": 51}, "interband_ε2": {"0.5 eV": 60, "0.75 eV": 67, "1 eV": 56, "1.25 eV": 38, "1.5 eV": 37, "2 eV": 25, "3 eV": 21, "5 eV": 12}, "plasmonic_quality_−ε1/ε2_at_633_nm": 0.0, "colour_CIELAB": {"L*": 79, "a*": 1, "b*": 3, "C*": 3}, "sunlight_absorbed_by_an_opaque_piece_percent": 40, "daylight_through_a_10_nm_film_percent": 19, "width_of_hyperbolic_range_eV": 0.0, "absorption_of_a_small_sphere_in_water_um2_per_um3": {"400 to 700 nm": 11, "700 to 1350 nm": 3.6}, "mean_interband_ε2_from_800_to_2500_nm": 52}, "structure": {"cell": {"a": 4.764, "b": 6.25, "c": 9.674}, "sites": [["Nb", "2a", 0, 0, 0], ["Nb", "2b", 0.5, 0, 0.2644], ["Nb", "4d", 0, 0.2455, 0.2394], ["Nb", "4e", 0.5, 0.2381, 0.527], ["Ga", "2a", 0, 0, 0.4804], ["Sn", "2b", 0.5, 0, 0.788]], "relaxed_in": "r²SCAN", "starting_structure": "a calculated one from the Alexandria database"}, "ground_state": {"method": "r²SCAN", "program": "dft", "energy_above_hull_meV_per_atom": 43, "magnetic_order": "none"}, "notes_on_the_results": {"notes": ["The free electrons' plasma energy is 2.95 eV (3.5 along a, 2.9 along b and 2.3 along c). The plasmon is given for light polarised along a, where the crystal conducts best. That polarisation's ε₁ first rises through zero at 0.54 eV, but with an ε₂ of 72 that is too damped to count as a plasmon. The lowest zero that is sharp, or has little loss, is the plasmon at 19.89 eV.", "For light polarised along a, the ε₂ of the transitions between bands is already over 1 at 0.3 eV, the lowest energy that is looked at, so no onset is given. A clear window, in which it stays under 1 just above the plasmon, is looked for only where the plasmon lies under 5 eV.", "At 633 nm, by axis, ε is −0.90 + 27i along a, −0.91 + 22i along b and 1.7 + 28i along c. Depending on the polarisation, it reflects 59% along a, 56% along b and 58% along c, a contrast of 3 points.", "The absorption of a small sphere of it in water has no strong, clear peak between 0.5 and 5 eV, but rises to 46 μm² per μm³ by 5 eV. The sphere's plasmon needs ε₁ near −3.5 and a small ε₂.", "From 2.99 eV to 3.79 eV, ε₁ is negative for one polarisation and positive for another, and that is the widest of several such stretches. But to count as hyperbolic it has to be larger in size than ε₂ in both, and no such range is 0.05 eV wide. Within that stretch it comes nearest at 3.42 eV, where ε is −2.3 + 18i along a, 2.7 + 21i along b and −0.15 + 22i along c."]}, "run_times": {"this_property": ["r²SCAN single point with independent-particle optics (8 atoms, 420 k-points, 210-point k-mesh for the optics, 127 bands, k·p interpolation between the k-points): 82 s on 4 vCPUs (AMD EPYC)."]}}